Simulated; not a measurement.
{"formula": "CuSeO3", "space_group": "C2/m", "property": "Bader charges", "method": {"name": "r²SCAN+U+rVV10 (U = 3 eV on Cu), with Bader's analysis of the density", "program": "our DFT code", "known_error": "In our tests on over 100 crystals, our DFT code's and VASP's mean charges of an element differed by 0.01 e in the median, and by about 0.3 e at most, in perchlorates, where our DFT code's match a calculation with all the electrons."}, "notes": ["A Bader charge is not an oxidation state: in a salt it's usually smaller, and in an alloy it also counts how the atoms share the space.", "Our own script averages the atoms' charges, and gives any maximum of the density on a bond between two like atoms of a non-metal or metalloid to those atoms.", "The remaining notes are on the crystal's structure and ground state.", "In our tests on ten oxides and oxychlorides of divalent Cu, the gap in r²SCAN with a U missed measured ones by 0.4 eV on average, and was from 1.0 too narrow to 0.4 too wide.", "r²SCAN+U+rVV10 can choose the wrong magnetic order, or give one to a crystal that really has none."], "values": {"mean_charges_e": {"Cu": 1.27, "Se": 2.08, "O": -1.12}, "mean_basin_volumes_Å3": {"Cu": 9.0, "Se": 16.4, "O": 13.8}}, "structure": {"cell": {"a": 5.215, "b": 8.205, "c": 6.51, "beta": 106.08}, "sites": [["Cu", "4g", 0, 0.1796, 0], ["Se", "4i", 0.3309, 0, 0.6905], ["O", "4i", 0.0913, 0, 0.8314], ["O", "8j", 0.029, 0.3381, 0.7884]], "relaxed_in": "r²SCAN+U+rVV10 (U = 3 eV on Cu)", "starting_structure": "a calculated one from the Alexandria database"}, "ground_state": {"method": "r²SCAN+U+rVV10", "program": "our DFT code", "energy_above_hull_meV_per_atom": 39, "magnetic_order": "antiferromagnetic"}, "notes_on_the_results": {"notes": ["The remaining notes are on the crystal's structure and ground state.", "The crystal lies 39 meV per atom above another structure of this formula, one from the Materials Project in space group Pbca."]}, "run_times": {"this_property": ["Our DFT code, r²SCAN+U+rVV10 single point with Bader charges (20 atoms, 147 k-points, spin-polarised): 41 s on 16 vCPUs (Intel Xeon)."]}}